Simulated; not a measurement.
{"formula": "La2Rh2AsPO2", "space_group": "P4mm", "property": "magnetic ground state among collinear orders", "method": {"name": "r²SCAN", "program": "dft", "known_error": "On metals with no moment on V to Ni or in an f shell in our tests, it told rightly whether a magnet has a net moment or is an antiferromagnet in 4 of 7, gave moments to 7 of 18 that have no magnetic order, and made weak magnets' moments several times too large. Its competing phases and elements may have used one too. Put on one zero, their energies agreed within 0.13 meV per atom in nine of ten, but about one magnetic run in fifty ended in another state."}, "notes": ["The moments are spins alone, and a site's is that within a sphere whose radius is about 0.4 of its atom's shortest bond.", "The polarisation is averaged over about 0.1 eV."], "caution": "Some of these results are doubtful; see the notes after them.", "values": {"magnetic_order": "ferromagnetic", "kind_of_order_is_decided_in_this_method": false, "net_moment_μB_per_formula_unit": 0.6, "magnetisation_T": 0.049, "site_moments_μB": {"Rh": 0.25}, "spin_polarisation_at_fermi_level_percent": 35, "list_of_orders": [{"order": "parallel spins", "energy_meV_per_magnetic_atom": 0}, {"order": "spins opposed in all of the Rh–Rh pairs at 8.59 Å", "energy_meV_per_magnetic_atom": 0.0}, {"order": "no moments", "energy_meV_per_magnetic_atom": 10.3}]}, "structure": {"cell": {"a": 4.08, "c": 8.586}, "sites": [["La", "1a", 0, 0, 0], ["La", "1b", 0.5, 0.5, 0.284], ["Rh", "2c", 0.5, 0, 0.6535], ["As", "1a", 0, 0, 0.4927], ["P", "1b", 0.5, 0.5, 0.785], ["O", "2c", 0.5, 0, 0.1424]], "relaxed_in": "r²SCAN", "starting_structure": "a calculated one from the Open Quantum Materials Database"}, "ground_state": {"method": "r²SCAN", "program": "dft", "energy_above_hull_meV_per_atom": 0}, "notes_on_the_results": {"notes": ["By their coarse meshes of k-points, the list's energies can be several meV off.", "The magnetic order is undecided, since the lowest states are too close to rank with confidence. One of them has opposed spins and no net moment, and the values are for another. DFT often gives a metal weak moments that the real one lacks, so this one's may not be real.", "This is the lowest state found from nine collinear starts. The list's distances and energies, per Rh, are from rougher runs with fewer k-points, on the structure relaxed from parallel spins. With the full k-points, and relaxed only where that promised a gain, the best other state lies 0.1 meV per Rh higher."]}}